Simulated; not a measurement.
{"formula": "CeS2Cl2", "space_group": "C2/m", "property": "electric field gradients and quadrupole couplings", "method": {"name": "r²SCAN+rVV10", "program": "dft", "known_error": "In our tests on 74 crystals, 83 quadrupole couplings of various elements lay typically 10% from the measured ones, and within 25% four times in five, though small ones can be far off."}, "notes": ["The gradients are for atoms at rest. Vzz is the tensor's principal value of largest size. A coupling is the size of eQVzz/h, for the isotope's tabulated quadrupole moment Q (Stone, IAEA, INDC(NDS)-0833, 2021). A site's number counts its element's sites in the structure's order.", "Spin–orbit coupling is left out, which can move the gradients at and beside Ce. In our tests it moved some heavy elements' by next to nothing, and Bi's in Bi₂Se₃ by over half."], "caution": "Some of these results are doubtful; see the notes after them.", "structure": {"cell": {"a": 6.805, "b": 12.858, "c": 6.671, "beta": 112.97}, "sites": [["Ce", "4g", 0, 0.1498, 0], ["S", "4i", 0.1463, 0, 0.3303], ["S", "4i", 0.3237, 0, 0.1447], ["Cl", "8j", 0.271, 0.2974, 0.2502]], "relaxed_in": "r²SCAN+rVV10", "starting_structure": "a calculated one from the Alexandria database"}, "values": {"sites": {"Ce": {"Vzz_1e21_V_per_m2": null}, "S1": {"Vzz_1e21_V_per_m2": 20.8, "asymmetry": 0.13, "isotope": "33S", "quadrupole_coupling_size_MHz": 34.9, "highest_NQR_line_MHz": 17.5}, "S2": {"Vzz_1e21_V_per_m2": 20.8, "asymmetry": 0.13, "isotope": "33S", "quadrupole_coupling_size_MHz": 34.9, "highest_NQR_line_MHz": 17.5}, "Cl": {"Vzz_1e21_V_per_m2": -3.48, "asymmetry": 0.92, "Vzz_axis": "at 88° to its shortest bond (to Ce)", "isotope": "35Cl", "quadrupole_coupling_size_MHz": 6.88, "highest_NQR_line_MHz": 3.89}}}, "ground_state": {"method": "r²SCAN+rVV10", "program": "dft", "energy_above_hull_meV_per_atom": 82, "magnetic_order": "none"}, "notes_on_the_results": {"notes": ["In 10²¹ V/m², Vzz comes out as −5.23 (asymmetry 0.82) at Ce. That isn't given as a value, since the f shell may be partly filled, and this calculation can't be relied on for which of its orbitals are filled.", "By Löwdin's projections, Cl's p orbital along the axis of Vzz holds 1.84 electrons, and the two across it 1.76 each on average. These counts move charge from anions to cations, so they compare only between sites with like neighbours, and to about 0.03 electron. In our tests an imbalance of under 0.2 electron followed the gradient poorly.", "Where the asymmetry is near 1, Vzz's sign and axis say little.", "The remaining notes are on the crystal's structure and ground state.", "At its size, the gap in r²SCAN+rVV10 is typically 20 to 40% too narrow, by our tests, and can be under half the real one."]}, "run_times": {"this_property": ["r²SCAN+rVV10 single point with electric field gradients (10 atoms, 135 k-points): 44 s on 4 vCPUs (AMD EPYC).", "r²SCAN+rVV10 single point (10 atoms, 135 k-points): 93 s on 4 vCPUs (Intel Xeon).", "Together these used 9.1 vCPU-minutes."]}}